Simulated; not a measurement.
{"formula": "K2H2P2O6·2H2O", "space_group": "P2_1/c", "property": "point defect", "of": {"defect": "H vacancy", "site_is_one_of": [["H", "4e", 0.0812, 0.6794, 0.7862], ["H", "4e", 0.2026, 0.5627, 0.3921], ["H", "4e", 0.3084, 0.5438, 0.4456], ["H", "4e", 0.3188, 0.1686, 0.5665], ["H", "4e", 0.3172, 0.2165, 0.8939], ["H", "4e", 0.4913, 0.1592, 0.3142]]}, "method": {"name": "r²SCAN supercell at one k-point, searched from several starting structures in PBEsol, corrected for its size, and set against HSE06's band edges", "program": "VASP 6.6.1, with our DFT code for the band edges and the permittivity, and pydefect 0.10.1 for the correction"}, "notes": ["The remaining notes are on the crystal's structure and ground state.", "The gap in r²SCAN is typically 20 to 30% too narrow, by our tests."], "caution": "Some of these results are doubtful; see the notes after them.", "structure": {"cell": {"a": 14.302, "b": 8.923, "c": 6.667, "beta": 98.26}, "sites": [["K", "4e", 0.1307, 0.1594, 0.1173], ["K", "4e", 0.3186, 0.6182, 0.9132], ["H", "4e", 0.0812, 0.6794, 0.7862], ["H", "4e", 0.2026, 0.5627, 0.3921], ["H", "4e", 0.3084, 0.5438, 0.4456], ["H", "4e", 0.3188, 0.1686, 0.5665], ["H", "4e", 0.3172, 0.2165, 0.8939], ["H", "4e", 0.4913, 0.1592, 0.3142], ["P", "4e", 0.0602, 0.5665, 0.0673], ["P", "4e", 0.4896, 0.0518, 0.8498], ["O", "4e", 0.0207, 0.7098, 0.1439], ["O", "4e", 0.1156, 0.6009, 0.8806], ["O", "4e", 0.1228, 0.0288, 0.717], ["O", "4e", 0.2554, 0.5931, 0.4951], ["O", "4e", 0.278, 0.2093, 0.4493], ["O", "4e", 0.3841, 0.0608, 0.778], ["O", "4e", 0.456, 0.6977, 0.6403], ["O", "4e", 0.4587, 0.0578, 0.2841]], "relaxed_in": "r²SCAN", "starting_structure": "a measured one from the Crystallography Open Database"}, "values": {"stable_charges": null, "transition_levels": null, "formation_energy_with_fermi_level_at_valence_band_top_eV": null, "formation_energy_with_fermi_level_in_mid_gap_eV": null}, "ground_state": {"method": "r²SCAN", "program": "our DFT code", "energy_above_hull_meV_per_atom": 57, "magnetic_order": "none"}, "notes_on_the_results": {"notes": ["Charges from +3 to −1 were calculated, in a supercell of 144 atoms whose images lie 11.1 Å apart. There, at one mean-value k-point, away from Γ, VASP relaxed seven defect structures with PBEsol, and then, with r²SCAN, the best at each charge that the defect held. A relaxation stops, often at its first step in the second functional, once it is predicted to gain under 4 meV more in the first or 8 meV in the second, and that gain is counted. One that runs out of steps may have up to 50 meV left. The size correction (after Kumagai and Oba) uses a static permittivity of 4.7 to 6.7 by axis. Of the six sites that H has, only three were calculated.", "The band edges are HSE06's, by our DFT code, 6.8 eV apart. Aligned by the mean electrostatic potential, HSE06's valence-band top lies 0.67 eV below r²SCAN's, and its conduction-band bottom 0.23 eV above r²SCAN's, whose gap is 5.94 eV with the supercell's settings. Unless it is said below, a deep level stays put while those edges move, so its depth changes by that edge's shift.", "The defect's levels aren't settled, since at a charge of +3, +1 and 0 a run didn't finish or didn't settle.", "The study goes on without counting those runs of the defect, so none of the numbers below is settled. That leaves no calculated state at a charge of +3, +1 and 0, though one there may be stable. It may lie far lower, so any formation energy below may be far too high, and any charge beyond those that were calculated is a guess. As the Fermi level rises through the gap, the defect's charge goes from 0 to −1. (0/−1) isn't settled: at a charge of 0, a state that holds its hole may be missing. It isn't known whether the defect can turn positive.", "At a charge of −1, its nearest O (at first 1.02 Å away) moves about 0.5 Å outwards.", "Formation energy, not settled: 0.90 eV with the Fermi level in mid-gap (4.07 eV or less at the valence-band top and −2.53 eV at the conduction-band bottom), with a chemical potential, counted from the element at 0 K, of 0.00 eV for H. By these energies the crystal can't form from H₂ and O₂ at 1000 K and 1 bar (−0.71 eV for H and −1.10 eV for O), so, of the growths that its competing phases allow, the one that needs the least of those gases is taken, whether or not it is the best. Where the energy is below zero, the defect would form until it had moved the Fermi level. These energies put the crystal 57 meV per atom above its competing phases of other formulas, so it is taken as level with them, which narrows the chemical potentials' range or fixes them.", "At a charge of +3, +1 and 0 at least one starting structure didn't settle, or rearranged the whole cell, and is left out. It didn't settle on every site, so a lower one may have been missed. Not every starting structure settled in the search for a distortion that traps a hole at a charge of −1, so a lower state at a charge of 0 may have been missed.", "These further numbers aren't settled. At a charge of 0 the search for a trapped hole found one that is bound by 2.58 eV, but without the hole that structure didn't settle. The distortion that traps the hole costs 1.79 eV, so that its light would peak at 2.47 eV. With a calculated band mass of 7 free-electron masses, a hydrogen-like model would bind the hole at a charge of 0 by roughly 2.9 eV, though it doesn't hold for so tight an orbit."], "on_the_method": {"known_error": "This sort of defect wasn't checked systematically, but donors' levels deeper than 0.1 eV were 0.4 eV from measured ones on average, and anion vacancies' 0.6 eV; formation energies were 0.5 eV off for Schottky and Frenkel pairs, nearly all in halides, and a like calculation of neutral oxygen vacancies was 0.8 eV off."}}, "run_times": {"this_property": ["Our DFT code, r²SCAN single point (72 atoms, 12 k-points): 11 s on 16 vCPUs (Intel Xeon).", "Our DFT code, HSE06 single point with band energies (72 atoms, 8 k-points, bands at 2 k-points): 3.9 min on 32 vCPUs (Intel Xeon).", "Our DFT code, r²SCAN single point with band energies (72 atoms, 30 k-points, bands at 4 k-points): 25 s on 16 vCPUs (Intel Xeon).", "Our DFT code, r²SCAN DFPT Γ-point phonons, permittivity and Born charges with their ground state (72 atoms, 12 k-points, further k-points of its own for the field's response): 7.6 min on 16 vCPUs (Intel Xeon).", "pydefect, finite-size charge corrections, 16 runs: 2 to 4 s each on 4 vCPUs, summing to 40 s.", "Its runs, timed or not, include those on the perfect crystal, and any on an element, but not those behind its hull of competing phases."]}}